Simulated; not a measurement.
{"material": "amorphous In₂O₃", "defect": "Ca in place of In", "method": "These results are calculated by density functional theory, in the hybrid HSE06 unless a key names another functional. The film is modelled by 6 periodic cells, with no surface, which were chosen from 8 for a low energy and a wide gap. First the learned potential PET-MAD-S 1.6 quenched them from the melt at about 60 K/ps, with springs to keep hot anions from pairing. r²SCAN then aged each by keeping whichever of over 100 local disturbances lowered it, and r²SCAN+rVV10 relaxed it to zero stress. Plain r²SCAN then relaxed its atoms once more. Each site is a random In atom of a cell. The film only relaxes about the defect, and isn't melted or annealed with it, so an impurity that was there during growth may be bonded otherwise. Our plane-wave PAW DFT code relaxed each charge at fixed volume and spin, first in r²SCAN (500 eV) from distorted starts and from the neighbouring charges' structures, and then in HSE06 (450 eV) from the best of those, at the k-point (¼, ¼, ¼), with Γ too for the band edges. Spin–orbit coupling and zero-point motion are left out. Charged cells have Kumagai and Oba's correction, and vertical levels that of Gake et al., both in our own code, with the film's dielectric constants from perturbation theory in r²SCAN, at Γ in one to three of its cells.", "known_error": "In our tests, mostly on vacancies, H and main-group guests in oxides and nitrides, a site's thermodynamic level in HSE06 moved by 0.05 eV in VASP at the same structures (root mean square), by 0.2 in a cell four times as large, and by 0.2 with 60% more starts, which moved a mean of six sites by 0.1. Most hardly moved, and a few by 1 eV or more. Those starts moved HSE06's vertical levels by 0.4 eV, and formation energies in both HSE06 and r²SCAN by 0.2, apart from two sites in Si₃N₄. Where we compared them, HSE06's gaps of such cells lay from about 1.5 eV under measured ones (SiO₂ and AlN) to about 1 over (Nb₂O₅), so whether a level near an edge is in a real film's gap isn't settled.", "check_against_measurements": "In HSE06, eleven vertical levels in amorphous oxides were 0.9 eV from measured absorption, photoemission and detrapping energies (root mean square), which misses our bar of 0.6, though an absorption also has the attraction that these leave out. The error in a change was 1.2 eV, against 2.1 for predicting none. HSE06's thermodynamic levels in two silicate glasses failed against redox potentials in melts: under 80% of pairs were in order, and changes were worse than predicting none. A melt compensates each charge and these cells don't, and the errors follow the defect's charge, by about 1 eV for each unit.", "definitions": "A level is the Fermi level at which two relaxed charges are equal in energy, whatever barrier lies between them. A vertical level keeps the atoms of its first charge, and has no attraction between electron and hole. Each method's edges are its own highest filled and lowest empty levels of the same cell with nothing added. They can be tail states, and they and the film's own traps can lie on the miscoordinated atoms that a fast quench leaves. U is the level at which a charge gains an electron less that at which it loses one. It is given only at sites where every carrier is on or beside the defect, and the spin on the Ca changes in both steps with no bond between anions made or broken, so its mean needn't be the difference of the mean levels. A carrier counts as spread if under about half of it lies in a sphere of 15 atoms' volume. So small a cell can't hold a shallow, hydrogen-like state. A state with no unpaired electron is spin-restricted. Each method has its own state of each charge, which is the lowest that it found, except that one with a spread carrier has to be 0.7 eV lower to count, and one with a carrier trapped elsewhere 0.5 eV. Charges that weren't tried can be lower, as the film itself can trap further carriers. A bond is any contact within 0.45 Å of the covalent radii's sum that no third atom bridges at over 80°. Formation energies have the Fermi level at the method's own valence edge, and exchange atoms with fcc Ca and tetragonal In. They leave out what the glass itself gained, where undoing the defect shows a gain. If the Ca held all the change, its formal valence would be the charge plus 3. An atom's spin or share is that in its Voronoi cell.", "charges_tried": ["0", "−1"], "site": "5 of 6", "place_angstrom": [2.67, 9.39, 4.57], "bonds_of_the_In_that_was_there_in_r2scan": "O at 2.10, O at 2.12, O at 2.13, O at 2.17, O at 2.31 Å", "the_host_cells_atoms_by_number_of_bonds_in_r2scan": {"In": {"4": 1, "5": 16, "6": 25}, "O": {"3": 18, "4": 45}}, "structure_before_relaxing_made_from_the_r2scan_host": {"lattice_angstrom": [[11.082, 0.088, -0.515], [0.084, 11.219, 0.023], [-0.516, 0.017, 11.372]], "positions_angstrom": {"In1": [3.21, 7.1, 1.6], "In2": [7.76, 7.06, 2.15], "In3": [7.23, 2.77, 7.62], "In4": [1.59, 1.68, 11.07], "In5": [4.67, 5.06, 7.81], "In6": [4.17, 2.0, 8.85], "In7": [0.44, 5.51, 0.31], "In8": [4.69, 6.57, 4.82], "In9": [-0.03, 9.4, 11.03], "In10": [6.62, 4.74, 10.38], "In11": [10.27, 2.87, 4.94], "In12": [2.03, 4.19, 6.14], "In13": [7.79, 0.8, 4.27], "In14": [5.88, 9.59, 2.87], "In15": [7.46, 8.31, 5.59], "In16": [10.37, 0.81, 7.76], "In17": [8.93, 3.39, 1.87], "In18": [9.41, 5.43, 7.63], "In19": [0.04, 0.72, 2.55], "In20": [10.26, 8.63, 7.57], "In21": [7.61, 4.67, 4.9], "In22": [3.17, 10.27, 1.17], "In23": [5.38, -0.2, 6.3], "In24": [1.41, 6.4, 8.99], "In25": [2.42, 9.97, 8.76], "In26": [5.77, 4.24, 2.2], "In27": [1.27, 4.18, 2.99], "In28": [5.88, 1.47, 0.74], "In29": [9.35, 2.78, 10.25], "In30": [10.54, 6.9, 4.77], "In31": [8.58, 10.85, 1.21], "In32": [5.67, 8.15, 8.27], "In33": [0.11, 8.11, 2.44], "In34": [7.49, 10.87, 8.99], "In35": [10.71, 10.42, 4.84], "In36": [3.27, 1.39, 3.31], "In37": [5.89, 9.52, -0.27], "In38": [2.15, 0.8, 6.39], "In39": [2.9, 4.56, 11.06], "In40": [8.24, 7.45, 10.25], "In41": [4.92, 3.01, 5.35], "O42": [6.7, 10.21, 4.72], "O43": [1.82, 8.74, 1.4], "O44": [0.97, 8.45, 9.26], "O45": [10.6, 10.17, 0.95], "O46": [9.93, 4.34, 0.31], "O47": [9.5, 8.92, 5.66], "O48": [8.37, 2.82, 3.85], "O49": [9.68, 10.19, 8.94], "O50": [6.86, 9.66, 7.29], "O51": [3.96, 1.11, 5.29], "O52": [8.23, 4.2, 9.09], "O53": [4.55, 5.49, 1.16], "O54": [7.71, 6.32, 0.2], "O55": [0.66, 10.52, 7.33], "O56": [10.6, 7.63, -0.2], "O57": [1.55, 10.74, 10.7], "O58": [6.84, 0.37, 2.34], "O59": [4.86, 2.38, 2.39], "O60": [2.57, 0.8, 8.45], "O61": [7.72, 5.04, 2.74], "O62": [6.73, 0.17, 10.93], "O63": [2.75, 3.33, 4.2], "O64": [5.63, 3.45, 9.09], "O65": [1.21, 6.13, 2.27], "O66": [6.93, 8.95, 9.85], "O67": [3.42, 7.65, 3.67], "O68": [1.97, 0.9, 1.71], "O69": [6.42, 7.64, 3.71], "O70": [8.74, 7.32, 8.28], "O71": [9.57, 11.17, 3.2], "O72": [7.42, 9.04, 1.39], "O73": [0.33, 4.84, 4.98], "O74": [9.01, 3.77, 6.41], "O75": [10.92, 2.77, 2.84], "O76": [11.05, 2.01, 9.34], "O77": [1.33, 0.1, 4.44], "O78": [5.76, 7.34, 6.39], "O79": [4.69, 11.21, 0.14], "O80": [4.67, 8.66, 1.22], "O81": [0.08, 6.66, 7.31], "O82": [2.88, 4.98, 8.99], "O83": [5.43, 4.7, 4.19], "O84": [6.99, 3.3, 0.66], "O85": [9.53, 1.6, 0.71], "O86": [5.79, 12.0, 8.19], "O87": [5.74, 6.25, 9.14], "O88": [3.49, 2.55, 10.79], "O89": [9.59, 0.9, 5.74], "O90": [1.75, 3.68, 0.8], "O91": [9.65, 7.33, 2.91], "O92": [4.15, 9.03, 9.37], "O93": [0.89, 2.47, 6.62], "O94": [6.27, 4.3, 6.54], "O95": [0.7, 8.58, 4.52], "O96": [3.92, 10.51, 3.19], "O97": [3.43, 9.99, 6.46], "O98": [1.84, 6.4, 11.13], "O99": [6.57, 1.68, 5.75], "O100": [8.49, 1.46, 8.64], "O101": [3.35, 5.79, 6.27], "O102": [3.7, 3.16, 7.07], "O103": [-0.19, 5.17, 9.62], "O104": [8.58, 6.38, 5.56], "Ca105": [2.67, 9.39, 4.57]}}, "gap_in_hse06_ev": 2.21, "gap_in_r2scan_ev": 1.24, "levels": [{"charges": "0/−1", "above_valence_edge_in_hse06_ev": 0.81, "below_conduction_edge_in_hse06_ev": 1.4, "above_valence_edge_in_r2scan_ev": 0.09, "notes_on_hse06": ["Here the spin changes on the atoms beside the Ca, and hardly on the Ca itself."]}], "vertical_levels": [{"from_charge": "0", "to_charge": "−1", "above_valence_edge_in_hse06_ev": 2.31, "below_conduction_edge_in_hse06_ev": -0.1, "notes_on_hse06": ["Here it lies within the conduction band."]}], "states_in_hse06": [{"charge": "0", "unpaired_electrons": 1, "carriers": "on or beside the defect", "lowest_of_the_charges_tried_at_fermi_levels": "below 0.81 eV", "formation_energy_in_r2scan_ev": -1.16, "bonds_of_the_added_Ca": "O at 2.19, O at 2.24, O at 2.30, O at 2.36, O at 2.48 Å", "atoms_with_most_spin": [{"atom": "O97", "spin": 0.89, "from_the_added_atom_angstrom": 2.4, "bonds": "In at 2.22, Ca at 2.36 Å"}], "other_minima": [{"uncorrected_energy_over_this_in_hse06_ev": 0.19, "unpaired_electrons": 1}, {"uncorrected_energy_over_this_in_hse06_ev": 0.51, "unpaired_electrons": 1}], "unpaired_electrons_tried_in_either_method": [1], "starts": {"HSE06": 3, "r²SCAN": 9}, "largest_force_ev_per_angstrom": 0.032, "relaxed_positions_of_atoms_that_moved_over_0.15_angstrom": {"In23": [5.54, -0.13, 6.31], "In38": [2.03, 0.94, 6.38], "O51": [3.9, 0.99, 5.37], "O60": [2.7, 0.72, 8.32], "O67": [3.44, 7.46, 3.56], "O86": [5.9, 12.13, 8.17], "O93": [0.85, 2.6, 6.68], "O97": [3.77, 9.86, 6.5]}}, {"charge": "−1", "unpaired_electrons": 0, "lowest_of_the_charges_tried_at_fermi_levels": "above 0.81 eV", "formation_energy_in_r2scan_ev": -1.08, "correction_included_in_hse06_ev": 0.15, "bonds_of_the_added_Ca": "O at 2.22, O at 2.26, O at 2.33, O at 2.33, O at 2.47 Å", "unpaired_electrons_tried_in_either_method": [0], "starts": {"HSE06": 1, "r²SCAN": 7}, "largest_force_ev_per_angstrom": 0.007, "relaxed_positions_of_atoms_that_moved_over_0.15_angstrom": {"O67": [3.44, 7.5, 3.59], "O97": [3.46, 10.11, 6.68]}}]}